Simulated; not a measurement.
{"formula": "NaAlGe", "space_group": "P4/nmm", "property": "sound speeds, the Debye temperature, and rough estimates of the thermal conductivity", "method": {"name": "Christoffel's equation for sound, starting from the crystal as relaxed in r²SCAN+D4", "program": "dft", "run_in": "r²SCAN+D4", "by_quantity": ["Debye temperature, longitudinal speed of sound, transverse speed of sound: r²SCAN+D4, from the elastic constants"], "in_general": "The elastic constants, from strained cells in the ground state's own method, give the speeds and the Debye temperature. Cahill's model gives the conductivity of a glass, and Slack's formula a rough one for the crystal, with no scattering calculated and the anharmonicity guessed from Poisson's ratio. In our test on 51 measured crystals, with r²SCAN's elastic constants, Slack's was typically off by a factor of 2.6, either way. The ground state's own program gives the stresses. Our own scripts fit the elastic constants to them, and apply the published formulas."}, "values": {"longitudinal_sound_speed_of_a_polycrystal_in_km/s": 4.96, "shear_sound_speed_of_a_polycrystal_in_km/s": 2.92, "Debye_mean_of_the_sound_speeds_in_km/s": 3.21, "highest_sound_speed_in_any_direction_in_km/s": 5.68, "lowest_sound_speed_in_any_direction_in_km/s": 2.57, "acoustic_impedance_of_a_polycrystal_in_MRayl": 16.2, "Debye_temperature_from_the_elastic_constants_in_K": 347, "least_lattice_thermal_conductivity_at_300_K_by_Cahill's_model_in_W/(m_K)": 0.73, "lattice_thermal_conductivity_at_300_K_by_Slack's_formula_in_W/(m_K)": null}, "structure": {"origin_choice": 2, "cell": {"a": 4.133, "c": 7.322}, "sites": [["Na", "2c", 0.25, 0.25, 0.3617], ["Al", "2a", 0.75, 0.25, 0], ["Ge", "2c", 0.25, 0.25, 0.7853]], "relaxed_in": "r²SCAN+D4", "starting_structure": "a measured one from the Crystallography Open Database"}, "notes_on_the_results": {"notes": ["Sound, from the elastic constants by the DFT code's r²SCAN+D4: in a polycrystal 4.96 km/s lengthwise and 2.92 in shear, from a bulk modulus of 43.3 GPa, a shear modulus of 27.7 GPa and a density of 3.26 g/cm³. Its acoustic impedance is 16.2 MRayl.", "The three waves' speeds in km/s are 5.68, 2.70 and 2.57 along a; 4.66, 2.70 and 2.70 along c. Over all directions they range from 2.57 to 5.68.", "Debye temperature: 347 K, from a mean speed of 3.21 km/s, which is over the single crystal's directions and weights the slowest waves most.", "Cahill's model gives 0.73 W/(m K) at 300 K for the conductivity that its lattice would have as a glass, which is roughly the least that it could have.", "In r²SCAN+D4 it is a metal, whose electrons carry and scatter heat, so Slack's estimate is left out.", "A scan of these strained cells with the program dftd4 found no sharp step in D4."]}, "run_times": {"this_calculation": ["r²SCAN+D4 relaxation in a fixed cell for the elastic constants, 5 runs (6 atoms, 2,560 k-points): from 12 s (1 step) to 80 s (4 steps) on 16 vCPUs (AMD EPYC), summing to 3.5 min.", "dftd4, D4 dispersion coefficients under strain (6 atoms): 1 s on 4 vCPUs (Intel Xeon).", "Together these used 57 vCPU-minutes."]}}